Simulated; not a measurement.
{"formula": "Nb2RhIr9", "space_group": "P4/mmm", "property": "plasma frequency and Fermi velocity", "method": {"name": "r²SCAN", "program": "The DFT code and BoltzTraP2 26.3.1", "known_error": "In our tests on 28 metals, its plasma frequencies missed the measured ones by 13% in the median and were mostly too high, most of all in the magnets Fe and FeSn, at 1.7 and 2.6 times the measured."}, "notes": ["BoltzTraP2 interpolated the bands from 1836 irreducible k-points. The sums over the Fermi surface are at 300 K, without spin–orbit coupling. The plasma frequency is Drude's, unscreened. All electrons are taken to have one mean free path λ, which isn't calculated. Correlations that make electrons heavier are left out."], "values": {"plasma_frequency_eV": 4.74, "rms_fermi_velocity_1e5_m_per_s": 4.13, "resistivity_times_mean_free_path_1e-16_ohm_m2": 10.1, "lowest_plasma_frequency_eV": 3.45, "highest_plasma_frequency_eV": 5.27, "resistivity_times_mean_free_path_along_best_axis_1e-16_ohm_m2": 8.3, "resistivity_times_mean_free_path_along_worst_axis_1e-16_ohm_m2": 17.8}, "structure": {"cell": {"a": 3.879, "c": 11.647}, "sites": [["Nb", "2g", 0, 0, 0.3304], ["Rh", "1a", 0, 0, 0], ["Ir", "1c", 0.5, 0.5, 0], ["Ir", "2e", 0, 0.5, 0.5], ["Ir", "2h", 0.5, 0.5, 0.3331], ["Ir", "4i", 0, 0.5, 0.1655]], "relaxed_in": "r²SCAN", "starting_structure": "a calculated one from the Alexandria database"}, "ground_state": {"method": "r²SCAN", "program": "dft", "energy_above_hull_meV_per_atom": 42, "magnetic_order": "none"}, "notes_on_the_results": {"notes": ["The plasma frequency is 5.27 eV in the ab plane and 3.45 along c, with a root mean square of 4.74. On their own k-mesh, these sums have 0.74 states per eV and atom at the Fermi level.", "The resistivity times λ is 8.30 × 10⁻¹⁶ Ω m² in the ab plane and 17.8 along c, with a harmonic mean of 10.1."]}, "run_times": {"this_property": ["r²SCAN single point with band energies (12 atoms, 256 k-points, bands at 56 k-points): 15 s on 4 vCPUs (AMD EPYC).", "r²SCAN single point with band energies, 10 runs (12 atoms, 256 k-points): from 8 s (bands at 126 k-points) to 60 s (bands at 612 k-points) on 16 vCPUs, summing to 4.3 min.", "BoltzTraP2, band interpolation and Boltzmann transport, 5 runs (12 atoms, 15 bands): from 6 s (56 irreducible k-points) to 33 s (1,836 irreducible k-points) on 4 vCPUs (AMD EPYC), summing to 61 s.", "Together these used 75 vCPU-minutes."]}}